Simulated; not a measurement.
{"formula": "GdAuPb", "space_group": "F-43m", "property": "plasma frequency and Fermi velocity", "method": {"name": "r²SCAN", "program": "The DFT code and BoltzTraP2 26.3.1", "known_error": "In our tests on 28 metals, its plasma frequencies missed the measured ones by 13% in the median and were mostly too high, most of all in the magnets Fe and FeSn, at 1.7 and 2.6 times the measured."}, "notes": ["BoltzTraP2 interpolated the bands from 396 irreducible k-points. The sums over the Fermi surface are at 300 K, without spin–orbit coupling, averaged over magnetic domains. The plasma frequency is Drude's, unscreened. All electrons are taken to have one mean free path λ, which isn't calculated. Correlations that make electrons heavier are left out.", "These are the figures of the magnetic order that is given, and can change much with that order.", "The remaining notes are on the crystal's structure and ground state.", "r²SCAN can choose the wrong magnetic order in a metal."], "caution": "Some of these results are doubtful; see the notes after them.", "structure": {"cell": {"a": 6.841}, "sites": [["Gd", "4a", 0, 0, 0], ["Au", "4c", 0.25, 0.25, 0.25], ["Pb", "4b", 0.5, 0.5, 0.5]], "relaxed_in": "r²SCAN", "starting_structure": "a measured one from the Crystallography Open Database"}, "values": {"plasma_frequency_eV": 0.22, "rms_fermi_velocity_1e5_m_per_s": 2.27, "resistivity_times_mean_free_path_1e-16_ohm_m2": null}, "ground_state": {"method": "r²SCAN", "program": "dft", "energy_above_hull_meV_per_atom": 0, "magnetic_order": "antiferromagnetic"}, "notes_on_the_results": {"notes": ["On their own k-mesh, these sums have 0.010 states per eV and atom at the Fermi level.", "The resistivity times λ is 2600 × 10⁻¹⁶ Ω m² in all directions. A product of over 999 isn't given as a value, since it is only rough, and the k-mesh's noise can make it far too low.", "In this method it has few carriers, whose number rests on a slight overlap of the bands, so these figures are only rough.", "The remaining notes are on the crystal's structure and ground state.", "Spin–orbit coupling takes the ground state's density of states at the Fermi level from 0.02 to 0.06 per eV per atom."]}, "run_times": {"this_property": ["r²SCAN single point with band energies, 5 runs (6 atoms, 1,372 k-points, spin-polarised): from 21 s (bands at 58 k-points) to 36 s (bands at 320 k-points) on 16 vCPUs (AMD EPYC), summing to 2.5 min.", "BoltzTraP2, band interpolation and Boltzmann transport, 3 runs (6 atoms, 8 bands): from 3 s (58 irreducible k-points) to 5 s (396 irreducible k-points) on 4 vCPUs (AMD EPYC), summing to 12 s.", "Together these used 41 vCPU-minutes."]}}